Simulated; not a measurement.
{"formula": "AgCu3In4Te8", "space_group": "P1", "property": "relaxed structure and formation energy", "method": {"name": "r²SCAN+rVV10", "program": "dft", "known_error": "On compounds with a large volume per atom in our tests, it missed measured formation enthalpies by 0.06 eV per atom and volumes by 1.7% on average. Its competing phases and elements may have used any of our builds. Put on one zero, their energies agreed within 0.13 meV per atom in nine of ten, but about one magnetic run in fifty ended in another state."}, "notes": ["A learned potential took the relaxation's first steps, and DFT finished it. No distortion of lower symmetry was looked for, except any that an order of spins or orbitals brings, so the crystal may be unstable against one.", "The values with spin–orbit coupling rest on a further run, with no atom moved. All the others leave it out.", "The hull is built from a list of measured and predicted phases of these elements, in the same method. Most of those were relaxed by a learned potential and then loosely by DFT, which in a few left the potential's cell as it was.", "In our tests the cohesive energies of 22 transition metals missed by 0.4 eV per atom on average, and a compound carries its elements' errors in proportion.", "A label such as Cu1 counts that element's sites, in the structure's order.", "The formation energy is relative to fcc Ag, fcc Cu, fcc In and trigonal Te.", "Our list of phases has no other structure of this formula, so none was compared.", "The relaxed crystal is itself among the listed phases, one from the Materials Project.", "Its two gaps alone don't show whether spin–orbit coupling has inverted the bands.", "r²SCAN+rVV10 puts Cu's and Ag's filled d levels too high, so such a compound's gap is typically 0.6 to 1.1 eV too narrow, and can close.", "With spin–orbit coupling a gap in r²SCAN+rVV10 is usually too narrow, unless the bands are inverted, so it needn't be nearer the real one than the gap without."], "caution": "Some of these results are doubtful; see the notes after them.", "values": {"formation_energy_eV_per_atom": -0.328, "energy_above_hull_meV_per_atom": 2, "cohesive_energy_eV_per_atom": 3.21, "band_gap_eV": 0.46, "density_g_per_cm3": 6.02, "volume_Å3_per_atom": 30.67, "magnetic_order": "none", "formation_energy_with_spin_orbit_eV_per_atom": -0.322, "band_gap_with_spin_orbit_eV": 0.28, "dimensions_of_bonding": 3, "is_polar": true, "nearest_neighbours_Å": {"Cu–Te": 2.56, "Ag–Te": 2.75, "In–Te": 2.8}, "neighbours": {"Ag": "4 Te (1 at 2.75 and 3 at 2.76 Å) [AgTe₄ tetrahedron]", "Cu1, Cu2 and Cu3": "4 Te at 2.56 to 2.58 Å [CuTe₄ tetrahedron, angles 105 to 114°]", "In1, In2, In3 and In4": "4 Te at 2.80 to 2.83 Å [InTe₄ tetrahedron, angles 105 to 116°]", "Te1, Te3, Te6 and Te8": "2 Cu at 2.56 to 2.58 Å and 2 In at 2.81 to 2.83 Å", "Te2, Te4, Te5 and Te7": "1 Cu at 2.56 to 2.58 Å, 1 Ag at 2.75 to 2.76 Å and 2 In at 2.80 to 2.81 Å"}, "lowest_mixture_of_other_formulas": [{"formula": "CuInTe2", "space_group": "I-42d", "share_of_atoms": 0.75, "formation_energy_eV_per_atom": -0.333, "structure_is_from": "the Materials Project"}, {"formula": "AgInTe2", "space_group": "I-42d", "share_of_atoms": 0.25, "formation_energy_eV_per_atom": -0.325, "structure_is_from": "the Materials Project"}], "energy_above_that_mixture_meV_per_atom": 2}, "structure": {"cell": {"a": 6.255, "b": 7.669, "c": 11.719, "alpha": 77.33, "beta": 74.52, "gamma": 65.94}, "sites": [["Ag", "1a", 0, 0, 0], ["Cu", "1a", -0.002, 0.5024, 0.4978], ["Cu", "1a", 0.7463, 0.1274, 0.3798], ["Cu", "1a", 0.7517, 0.6254, 0.8675], ["In", "1a", 0.2471, 0.3764, 0.1273], ["In", "1a", 0.2506, 0.8768, 0.6197], ["In", "1a", 0.5002, 0.2561, 0.7444], ["In", "1a", 0.4981, 0.7466, 0.2529], ["Te", "1a", 0.0875, 0.813, 0.4357], ["Te", "1a", 0.1013, 0.3305, 0.9322], ["Te", "1a", 0.3682, 0.2085, 0.5452], ["Te", "1a", 0.4005, 0.6872, 0.0475], ["Te", "1a", 0.6386, 0.064, 0.1994], ["Te", "1a", 0.6573, 0.5658, 0.6828], ["Te", "1a", 0.8674, 0.9218, 0.8163], ["Te", "1a", 0.8731, 0.4206, 0.3301]], "relaxed_in": "r²SCAN+rVV10", "before_relaxation": {"source": "a calculated one from the Materials Project", "space_group": "P1", "cell": {"a": 6.367, "b": 7.759, "c": 11.876, "alpha": 77.64, "beta": 74.45, "gamma": 65.78}, "sites": [["Ag", "1a", 0, 0, 0], ["Cu", "1a", 0.0001, 0.5, 0.5], ["Cu", "1a", 0.7501, 0.1253, 0.3759], ["Cu", "1a", 0.7499, 0.6248, 0.8741], ["In", "1a", 0.2482, 0.3754, 0.1263], ["In", "1a", 0.2518, 0.8748, 0.6236], ["In", "1a", 0.5004, 0.2516, 0.7483], ["In", "1a", 0.4997, 0.7484, 0.2518], ["Te", "1a", 0.0896, 0.8121, 0.4372], ["Te", "1a", 0.0967, 0.3287, 0.9341], ["Te", "1a", 0.3741, 0.2057, 0.5452], ["Te", "1a", 0.3954, 0.6892, 0.0479], ["Te", "1a", 0.6411, 0.0652, 0.1975], ["Te", "1a", 0.6603, 0.5622, 0.6871], ["Te", "1a", 0.868, 0.9171, 0.8205], ["Te", "1a", 0.8748, 0.4203, 0.3303]]}}, "notes_on_the_results": {"notes": ["Through its 4 Te, Ag shares corners with 4 Cu and 8 In. Through its 4 Te, Cu1 shares corners with 4 Cu (Cu–Te–Cu 116 to 118°) and 8 In. Through its 4 Te, Cu2 shares corners with 1 Ag, 3 Cu (Cu–Te–Cu 117 to 118°) and 8 In. Through its 4 Te, Cu3 shares corners with 3 Ag, 1 Cu (Cu–Te–Cu 116°) and 8 In. Through its 4 Te, In1 shares corners with 3 Ag, 5 Cu and 4 In (In–Te–In 103 to 107°). Through its 4 Te, In2 shares corners with 1 Ag, 7 Cu and 4 In (In–Te–In 101 to 105°). Through their 4 Te, In3 and In4 each share corners with 2 Ag, 6 Cu and 4 In (In–Te–In 101 to 107°).", "No moments survive from a start with parallel spins.", "Whether the band gap is direct is left open, since the calculated cell is nearly 2 copies of a smaller one, whose bands it folds together."]}, "run_times": {"relaxation_and_ground_state": ["The learned potential PET-MAD, first guess at the structure, which DFT may not use (16 atoms): 13 s on 4 vCPUs (AMD EPYC).", "r²SCAN+rVV10 single point, 4 runs (16 atoms): from 11 s (30 k-points) to 40 s (96 k-points) on 16 vCPUs, summing to 1.7 min.", "r²SCAN+rVV10 relaxation (16 atoms, 40 k-points, 5 steps): 24 s on 16 vCPUs (AMD EPYC).", "r²SCAN+rVV10 single point with band energies, 2 runs (16 atoms, 60 k-points): 18 s (bands at 7 k-points) and 60 s (bands at 172 k-points) on 16 vCPUs (AMD EPYC).", "r²SCAN+rVV10+SOC single point with band energies, 2 runs (16 atoms, 30 k-points): 46 s (bands at 12 k-points) and 48 s (with a search for the band edges over many further k-points) on 16 vCPUs (AMD EPYC).", "Together these used 80 vCPU-minutes."]}}